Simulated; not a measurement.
{"formula": "Mn5FeO12", "space_group": "C2/m", "property": "a calculation that gave no result", "of": {"calculation": "magnetocrystalline anisotropy", "settings": {"functional": "r2SCAN", "self-consistent": false}}, "method": {"name": "magnetocrystalline anisotropy, for the crystal as relaxed in r²SCAN+U+rVV10 (U = 1.7 eV on Mn and 2.5 eV on Fe)", "program": "dft"}, "notes": ["The remaining notes are on the crystal's structure and ground state.", "In our tests on oxides, the gap in r²SCAN with a U missed measured ones by 0.5 eV on average, and was about as often too wide as too narrow.", "r²SCAN+U+rVV10 can choose the wrong magnetic order, or give one to a crystal that really has none."], "structure": {"cell": {"a": 4.956, "b": 8.557, "c": 8.971, "beta": 79.42}, "sites": [["Mn", "2a", 0, 0, 0], ["Mn", "4g", 0, 0.3333, 0], ["Mn", "4h", 0, 0.1666, 0.5], ["Fe", "2d", 0, 0.5, 0.5], ["O", "4i", 0.1308, 0, 0.607], ["O", "4i", 0.2973, 0, 0.1075], ["O", "8j", 0.2026, 0.1667, 0.8924], ["O", "8j", 0.1306, 0.3349, 0.6073]], "relaxed_in": "r²SCAN+U+rVV10 (U = 1.7 eV on Mn and 2.5 eV on Fe)", "starting_structure": "a calculated one from the Materials Project"}, "ground_state": {"method": "r²SCAN+U+rVV10", "program": "dft", "energy_above_hull_meV_per_atom": 122, "magnetic_order": "ferromagnetic"}, "notes_on_the_results": {"notes": ["The anisotropy is not settled, since the spins' response to spin–orbit coupling comes out unstable. An unstable response may be the method's fault, or the calculated collinear order may be no minimum."]}, "run_times": {"this_calculation": ["r²SCAN single point with force-theorem magnetic anisotropy, stopped by an error, 3 runs (18 atoms, 54 k-points, spin-polarised): 26 to 48 s each on 16 vCPUs (AMD EPYC), summing to 1.8 min."]}}